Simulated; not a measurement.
{"material": "amorphous SiO₂/largely crystalline HfO₂ with an oxide layer of 75% Tc and 25% Zr", "family": "dipole layers between amorphous silica and largely crystalline hafnia", "design": {"dopant": "Tc", "codopant": "Zr", "share": 25}, "added_cations_1e14_per_cm2": {"Tc": 5.44, "Zr": 1.81}, "method": "Learned potentials made this structure. NEP89 quenched the two films, and PET-MAD relaxed them, and then, with every mass set to 25 u, melted the middle of the stack at 5000 K, held it at 3200 K for 4.5 ps, cooled it to 1400 K in 9 ps and then to 100 K, and relaxed it. r²SCAN at 500 eV (PAW, Γ point, dipole correction) then relaxed it for up to 12 steps, towards 0.12 eV/Å. Atoms tagged 0 stayed where the potentials put them, and those tagged 2 moved as one body. The undoped stacks' and crystalline oxides' values were calculated beforehand in the DFT code, with the same PAW files. A threshold shift is the vacuum step of a blank, which is the same stack with a layer of HfO₂, less this stack's. In trials with Tc alone, no chain of bonds joined the silica to the hafnia in 8 of 11 cells. The shift of such a cell is that of two separate faces with the oxide between them, and not of a bonded gate stack.", "check_against_measurements": "This method missed its check: for six elements, differences between mean shifts were 0.32 V off, where 0.25 was allowed and predicting no change gives 0.44. That supports a large change's direction, and not its size. The other quantities are unchecked. No measured shift was compared for Tc. No measured shift was compared for Zr.", "limits": "There is no silicon channel, gate metal or fixed charge, and the layer was put at the interface by hand. The potentials have no explicit long-range electrostatics. PET-MAD's energies favour large dipoles more than r²SCAN's do, so it probably exaggerates differences between layers. The slab's free faces can set its gap. The melt's height is fixed by an assumed volume for each oxide, which the added thickness mostly repeats.", "note": "This is one small glass. Its step scatters from glass to glass by 0.6 to 1.2 V, depending on the layer, so only the mean of many is a prediction. A state's shares are as the DFT code divides it among the atoms, and another division would give other shares.", "zero_of_the_shifts": "The blank only adds HfO₂ to HfO₂, which should shift nothing, yet its vacuum step lies 0.26 ± 0.05 V from that of the stack with no layer, for an unknown cause. So the zero of these shifts is unsure by about that much, and those from the blank were mostly more negative than the measured ones. This layer's mean shift is negative from the blank and positive from the stack with no layer, so the calculation doesn't show which way it moves a threshold.", "left_out_of_the_mean_because": "the gap was under 0.2 eV", "r2SCAN": {"vacuum_step_hafnia_less_silica_eV": -2.383, "slab_gap_eV": 0.039, "highest_filled_state_shares": {"Si": 0.05, "O": 0.95, "Hf": 0.0, "Zr": 0.0, "Tc": 0.0}, "lowest_empty_state_shares": {"Si": 0.0, "O": 0.5, "Hf": 0.01, "Zr": 0.0, "Tc": 0.49}, "threshold_shift_V": 1.116, "largest_force_left_eV_per_angstrom": 0.283, "dopants": {"Tc": {"effective_coordination_number": 3.86, "oxygen_bond_angstrom": 1.715, "share_of_its_oxygens_on_Si": 0.13, "share_of_its_oxygens_on_Hf": 0.13}, "Zr": {"effective_coordination_number": 4.54, "oxygen_bond_angstrom": 2.039, "share_of_its_oxygens_on_Si": 0.27, "share_of_its_oxygens_on_Hf": 0.27}}, "Si_O_Si_bridges": 46, "oxygens_on_one_Si": 6, "O_O_bonds": 0}, "structure_from_the_learned_potentials": {"cell_angstrom": [10.5, 10.5, 32.0], "elements": "Si O Si O O O O O O Si O O Si O O O Si O O O Si O O O Si O O O O O Si O Si Si Si Si Si Si O O O O O Si Si O O O Si O O Si O Si Si O O Si O Si O O O O Si O O O O O Si O O O O Hf O O O O Hf O O Hf O Hf Hf O O O O O Hf O Hf O Hf O Hf Hf Hf O Hf O Hf O Hf O Hf O O Hf O O Hf O Hf O O O O O O Hf Hf Hf Hf O O O O Hf O O O O O O O O O Hf O O O O O O O O Zr O O O O Zr O O Tc Tc Tc O O O O O Tc O Tc O O O O O O O Tc", "tags": "110101100111101110000000111110101111000111001001001010011001101110010001122221121222121211112112111212122211222112112211121112211222222211112212111111111111111111111111111111111", "positions_angstrom": [[8.25, 3.7, 12.198], [8.86, 10.222, 12.42], [9.562, 9.841, 6.732], [0.153, 6.566, 11.385], [8.583, 8.67, 6.124], [9.223, 2.587, 12.967], [1.925, 1.429, 12.291], [3.155, 3.699, 8.287], [9.185, 4.072, 6.027], [3.869, 5.945, 11.638], [2.568, 0.326, 10.113], [10.472, 0.722, 10.602], [9.12, 6.582, 11.91], [2.905, 9.26, 8.02], [6.633, 8.887, 10.907], [5.736, 2.911, 10.471], [2.826, 9.306, 9.614], [1.441, 1.63, 7.723], [7.373, 2.01, 6.206], [2.531, 6.176, 7.737], [7.741, 3.559, 6.658], [5.068, 5.57, 8.017], [2.299, 7.861, 5.796], [6.284, 1.317, 8.478], [1.438, 1.317, 10.748], [1.465, 2.774, 10.037], [2.578, 6.696, 12.307], [4.35, 4.517, 12.226], [9.013, 9.202, 10.037], [8.574, 0.166, 7.749], [7.75, 8.197, 9.939], [7.752, 3.458, 8.314], [5.129, 8.578, 11.364], [7.147, 2.467, 9.6], [5.399, 3.271, 12.018], [8.989, 0.123, 10.831], [7.122, 0.737, 7.222], [2.515, 6.272, 6.119], [0.587, 4.054, 7.742], [4.277, 8.778, 10.019], [4.706, 2.015, 12.827], [3.468, 5.665, 10.104], [2.121, 0.061, 5.818], [1.067, 1.28, 6.154], [9.847, 9.24, 13.344], [4.037, 5.784, 5.642], [10.129, 0.573, 5.819], [1.745, 8.346, 10.338], [3.575, 5.255, 8.571], [0.416, 9.106, 7.244], [6.762, 3.567, 12.852], [7.108, 8.424, 6.823], [9.412, 6.832, 20.982], [5.492, 5.781, 6.456], [1.964, 9.177, 6.694], [8.144, 6.779, 10.619], [5.078, 7.015, 11.811], [1.657, 3.068, 8.459], [7.347, 8.009, 8.382], [9.579, 1.591, 14.15], [8.19, 3.474, 10.637], [6.373, 9.893, 6.663], [0.856, 8.754, 12.788], [10.49, 0.302, 14.045], [1.342, 7.589, 11.714], [0.985, 2.749, 5.445], [1.237, 5.369, 5.571], [7.842, 1.118, 10.373], [6.233, 7.219, 6.19], [6.572, 4.59, 6.13], [0.334, 4.105, 6.142], [9.008, 7.793, 12.977], [2.37, 6.77, 20.926], [2.41, 8.175, 24.735], [0.647, 3.241, 26.55], [4.158, 7.061, 25.022], [5.904, 5.654, 24.536], [0.533, 1.559, 22.68], [0.596, 9.495, 22.668], [7.663, 0.434, 26.487], [5.904, 0.11, 22.407], [4.154, 3.245, 26.548], [0.653, 0.432, 26.493], [4.152, 1.81, 25.023], [5.975, 3.973, 20.878], [0.658, 7.058, 25.028], [9.443, 5.327, 22.402], [7.65, 3.244, 26.546], [7.698, 1.526, 22.909], [7.586, 6.789, 22.845], [5.877, 9.171, 20.935], [2.387, 9.233, 20.875], [9.401, 4.394, 26.123], [0.655, 0.182, 17.183], [5.911, 5.364, 22.421], [2.397, 0.398, 24.538], [9.396, 0.155, 22.352], [6.086, 1.382, 16.923], [7.592, 2.792, 21.304], [2.4, 4.393, 26.123], [2.414, 0.132, 22.41], [5.902, 2.926, 24.728], [0.71, 8.018, 21.27], [4.151, 5.685, 26.489], [0.648, 1.808, 25.021], [4.165, 8.493, 26.55], [7.573, 7.93, 21.166], [2.478, 4.015, 20.81], [5.904, 4.395, 26.117], [7.658, 8.494, 26.548], [5.909, 8.178, 24.726], [4.105, 8.074, 21.232], [0.667, 6.8, 22.898], [9.402, 5.654, 24.542], [2.431, 5.387, 22.398], [2.868, 5.11, 17.906], [9.412, 9.646, 26.119], [9.412, 8.176, 24.735], [2.561, 1.523, 21.012], [5.895, 6.684, 20.871], [5.894, 1.493, 20.974], [0.663, 8.491, 26.555], [10.29, 2.578, 15.355], [4.211, 2.777, 21.224], [0.858, 2.834, 21.062], [7.654, 1.81, 25.017], [5.911, 9.643, 26.118], [3.324, 0.057, 17.9], [4.172, 4.25, 22.664], [5.906, 0.401, 24.536], [7.65, 5.686, 26.495], [7.658, 7.061, 25.022], [4.155, 0.434, 26.492], [2.4, 2.922, 24.738], [9.407, 0.401, 24.532], [2.395, 5.65, 24.54], [0.492, 1.695, 19.427], [7.276, 7.791, 18.938], [7.675, 4.27, 22.731], [4.168, 6.799, 22.85], [0.652, 5.683, 26.5], [2.41, 9.643, 26.124], [7.786, 9.457, 22.504], [9.401, 2.928, 24.73], [2.284, 2.444, 17.126], [9.407, 3.755, 20.918], [8.823, 5.158, 12.615], [9.77, 9.39, 20.448], [4.205, 1.526, 22.913], [8.705, 1.142, 20.611], [9.706, 0.368, 18.999], [4.396, 7.86, 19.011], [10.378, 8.098, 17.672], [5.663, 7.477, 16.711], [0.701, 4.302, 22.612], [3.46, 0.616, 13.159], [6.328, 9.654, 15.439], [4.294, 2.87, 18.981], [5.794, 7.114, 18.327], [2.256, 0.78, 16.834], [9.754, 7.519, 16.186], [0.29, 6.371, 15.533], [5.622, 5.289, 18.346], [4.131, 9.517, 22.688], [8.26, 6.795, 16.49], [8.032, 4.148, 16.172], [7.195, 0.34, 16.227], [4.57, 3.686, 16.242], [4.246, 4.16, 17.819], [4.459, 9.558, 12.489], [10.348, 4.416, 17.59], [8.153, 10.118, 17.506], [9.546, 8.904, 15.054], [8.815, 2.116, 17.819], [8.156, 1.243, 14.994], [2.855, 0.486, 15.184], [9.386, 3.353, 16.731]]}, "structure_after_r2SCAN": {"cell_angstrom": [10.5, 10.5, 32.0], "elements": "Si O Si O O O O O O Si O O Si O O O Si O O O Si O O O Si O O O O O Si O Si Si Si Si Si Si O O O O O Si Si O O O Si O O Si O Si Si O O Si O Si O O O O Si O O O O O Si O O O O Hf O O O O Hf O O Hf O Hf Hf O O O O O Hf O Hf O Hf O Hf Hf Hf O Hf O Hf O Hf O Hf O O Hf O O Hf O Hf O O O O O O Hf Hf Hf Hf O O O O Hf O O O O O O O O O Hf O O O O O O O O Zr O O O O Zr O O Tc Tc Tc O O O O O Tc O Tc O O O O O O O Tc", "tags": "110101100111101110000000111110101111000111001001001010011001101110010001122221121222121211112112111212122211222112112211121112211222222211112212111111111111111111111111111111111", "positions_angstrom": [[8.327, 3.634, 12.158], [9.008, 10.194, 12.321], [9.562, 9.841, 6.732], [0.317, 6.437, 11.356], [8.583, 8.67, 6.124], [9.312, 2.506, 12.882], [1.819, 1.488, 12.309], [3.155, 3.699, 8.287], [9.185, 4.072, 6.027], [3.971, 5.861, 11.617], [2.694, 0.225, 10.375], [10.544, 0.662, 10.432], [9.262, 6.489, 11.818], [2.905, 9.26, 8.02], [6.796, 8.791, 10.918], [5.808, 2.925, 10.423], [2.955, 9.254, 9.61], [1.441, 1.63, 7.723], [7.373, 2.01, 6.206], [2.531, 6.176, 7.737], [7.741, 3.559, 6.658], [5.068, 5.57, 8.017], [2.299, 7.861, 5.796], [6.284, 1.317, 8.478], [1.451, 1.312, 10.752], [1.517, 2.751, 10.034], [2.722, 6.627, 12.346], [4.452, 4.454, 12.235], [9.124, 9.14, 9.957], [8.574, 0.166, 7.749], [7.87, 8.125, 9.892], [7.752, 3.458, 8.314], [5.271, 8.473, 11.275], [7.193, 2.45, 9.569], [5.477, 3.206, 11.975], [9.063, 0.075, 10.713], [7.122, 0.737, 7.222], [2.515, 6.272, 6.119], [0.587, 4.054, 7.742], [4.447, 8.77, 9.92], [4.745, 1.902, 12.651], [3.456, 5.604, 10.118], [2.121, 0.061, 5.818], [1.067, 1.28, 6.154], [10.016, 9.157, 13.193], [4.037, 5.784, 5.642], [10.129, 0.573, 5.819], [1.927, 8.217, 10.296], [3.575, 5.255, 8.571], [0.416, 9.106, 7.244], [6.846, 3.46, 12.823], [7.108, 8.424, 6.823], [9.705, 6.192, 20.56], [5.492, 5.781, 6.456], [1.964, 9.177, 6.694], [8.319, 6.698, 10.514], [5.208, 6.901, 11.672], [1.657, 3.068, 8.459], [7.347, 8.009, 8.382], [9.65, 1.416, 13.973], [8.276, 3.412, 10.6], [6.373, 9.893, 6.663], [1.026, 8.685, 12.681], [10.597, 0.14, 13.967], [1.505, 7.472, 11.664], [0.985, 2.749, 5.445], [1.237, 5.369, 5.571], [7.89, 1.068, 10.319], [6.233, 7.219, 6.19], [6.572, 4.59, 6.13], [0.334, 4.105, 6.142], [9.158, 7.752, 12.835], [2.654, 6.196, 20.501], [2.688, 7.58, 24.311], [0.924, 2.647, 26.126], [4.436, 6.466, 24.597], [6.182, 5.06, 24.112], [0.808, 0.965, 22.276], [0.865, 8.906, 22.243], [7.941, -0.16, 26.063], [6.177, -0.463, 21.994], [4.432, 2.651, 26.124], [0.931, -0.162, 26.068], [4.43, 1.215, 24.599], [6.242, 3.403, 20.458], [0.936, 6.464, 24.604], [9.721, 4.717, 21.98], [7.928, 2.649, 26.122], [7.963, 0.959, 22.49], [7.859, 6.208, 22.408], [6.185, 8.596, 20.536], [2.645, 8.657, 20.452], [9.679, 3.799, 25.699], [0.811, 0.063, 16.654], [6.188, 4.804, 21.974], [2.675, -0.197, 24.114], [9.642, -0.438, 21.967], [6.028, 0.716, 16.538], [7.856, 2.21, 20.877], [2.678, 3.798, 25.699], [2.672, -0.455, 21.985], [6.18, 2.331, 24.304], [0.968, 7.428, 20.857], [4.429, 5.09, 26.065], [0.926, 1.213, 24.597], [4.443, 7.898, 26.126], [7.917, 7.41, 20.784], [2.747, 3.436, 20.39], [6.181, 3.8, 25.693], [7.936, 7.899, 26.124], [6.187, 7.583, 24.302], [4.382, 7.514, 20.806], [0.954, 6.208, 22.468], [9.679, 5.059, 24.118], [2.71, 4.809, 21.968], [3.114, 4.658, 17.541], [9.689, 9.051, 25.695], [9.69, 7.581, 24.31], [2.84, 0.95, 20.604], [6.172, 6.112, 20.376], [6.156, 0.915, 20.55], [0.941, 7.896, 26.131], [10.338, 2.381, 15.227], [4.486, 2.202, 20.822], [1.138, 2.238, 20.672], [7.932, 1.215, 24.593], [6.189, 9.048, 25.694], [3.394, -0.358, 17.527], [4.452, 3.679, 22.248], [6.184, -0.194, 24.112], [7.927, 5.092, 26.071], [7.936, 6.466, 24.598], [4.433, -0.16, 26.067], [2.678, 2.327, 24.314], [9.685, -0.194, 24.107], [2.673, 5.055, 24.116], [0.75, 0.976, 19.1], [7.635, 7.161, 18.58], [7.945, 3.69, 22.297], [4.466, 6.222, 22.407], [0.93, 5.088, 26.076], [2.688, 9.049, 25.699], [8.026, 8.884, 22.187], [9.678, 2.333, 24.306], [2.62, 2.2, 16.812], [9.691, 3.142, 20.502], [8.902, 5.099, 12.563], [9.843, 8.74, 20.187], [4.484, 0.944, 22.492], [8.922, 0.52, 20.222], [9.911, -0.266, 18.633], [4.704, 7.351, 18.571], [10.636, 8.265, 17.717], [6.149, 6.79, 16.414], [0.985, 3.705, 22.198], [3.472, 0.496, 12.776], [6.653, 9.148, 14.937], [4.585, 2.32, 18.559], [6.114, 6.506, 18.054], [2.452, 0.527, 16.472], [10.31, 7.479, 16.172], [1.166, 6.652, 15.652], [5.827, 4.685, 18.022], [4.401, 8.939, 22.252], [9.054, 6.38, 16.375], [8.095, 3.834, 16.245], [7.3, -0.132, 15.862], [4.836, 3.245, 15.831], [4.411, 3.609, 17.41], [4.588, 9.402, 12.416], [10.5, 3.997, 17.537], [8.261, 9.672, 17.143], [9.814, 8.657, 14.948], [8.963, 1.655, 17.667], [8.224, 1.006, 14.811], [3.049, 0.232, 14.841], [9.471, 2.995, 16.684]]}, "run_times": ["melt and quench of 2 cells with the learned potential PET-MAD, 64 runs (177 atoms): 2,389 to 5,946 s each on 4 vCPUs (AMD EPYC, Intel Xeon).", "r²SCAN relaxation, 128 runs (177 atoms): 175 to 1,146 s each on 16 vCPUs (AMD EPYC, Intel Xeon).", "HSE06 single point, 2 runs (177 atoms): 829 to 1,433 s each on 16 vCPUs (AMD EPYC, Intel Xeon)."]}